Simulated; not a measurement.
{"property": "capture of carriers at a defect's level", "host": "zinc-blende GaAs", "formula": "GaAs", "space_group": "F-43m", "defect": "an interstitial W", "symbol": "W_i", "level": "(+1/0)", "series": ["Capture at the levels of W_i in zinc-blende GaAs", "Capture at the (+1/0) level of W_i in zinc-blende GaAs, alone and with a neighbouring defect", "Capture at the (+1/0) level of interstitials in zinc-blende GaAs", "Capture at the (+1/0) level of interstitial W, in several hosts"], "method": "Every value is calculated by DFT, and not measured, in our plane-wave PAW DFT code. Each is under its method's name: the screened hybrid HSE06; DD-r²SCAN, which is r²SCAN with a share of 1/ε∞ = 0.086 of unscreened exact exchange; the middle-range hybrid HISS; or plain r²SCAN, whose gap is too narrow. The cell has 216 sites, on r²SCAN's lattice, with one mean-value k-point and smooth cutoffs centred on 330 eV (HSE06 and HISS) and 360 eV (DD-r²SCAN and r²SCAN). The defect's runs and the band edges take large frozen cores for As. Each charge's start came from a search of many sites, shapes and spins in r²SCAN and HSE06. HSE06 relaxed those starts. To find two states that a downhill path joins, one charge's structure is then given the other charge and relaxed. Each method relaxed both states at those spins, and followed each along the line through the minima, with closed shells kept unpolarised. Lower electronic states were searched for at both minima's structures, and not at the other points. The points take a looser SCF tolerance than the default, which moved a test's energy by under 0.2 meV. Where the carrier leaves its orbital on the defect, the difference of the two curves is extended as a straight line. Levels have Kumagai and Oba's correction (Phys. Rev. B 89, 195205), and count from that method's own band edges. The ions beyond the cell are added, as a second vibration that a point charge displaces, to the relaxation energies, Huang–Rhys factors, light, barriers and cross-sections. Cross-sections follow Alkauskas, Yan and Van de Walle (Phys. Rev. B 90, 075202), on each method's anharmonic curves. All take HSE06's electron–phonon coupling with the bands within 26 meV of the edge, uncorrected for the cell's charge, and a point charge's Sommerfeld factor at HSE06's harmonic mean mass. That analysis is by our own code. There is no spin–orbit coupling, dispersion term, vibrational entropy or narrowing of the gap by vibrations.", "lab_check": {"result": "This kind missed most of the marks that were set before it was compared with measurements. Only its levels passed. The figures are HSE06's, mostly for Si, Ge and GaN, and no gate oxide or silicon nitride was checked.", "levels": "Passed in HSE06 and DD-r²SCAN, and missed in the other two. 55 of 57 were found, and missed by 0.13 eV on average (10% of the gap), and by up to 0.67. DD-r²SCAN's missed by 0.13, HISS's by 0.18 and r²SCAN's by 0.28. Differences within a host missed by 0.14 eV, which is 90% of their mean size, though those over 0.2 eV had the right sign in 93% of pairs. The only three in oxides (Ga₂O₃ and ZnO) were all about 0.4 eV too shallow (34 to 71% of their depth). HSE06's gaps of GaN and AlN are 8% too narrow, and the other hybrids' 5 to 16% too wide. Oxides' gaps may be further off.", "relaxation_energies": "Missed. 20 were too large by 0.17 eV on average (53% of the measured mean), as an offset and not a factor, and the other hybrids' were larger still. In GaN about 0.07 eV of that comes from how the measured ones are defined. Changes within a host were good to 28%, and those over 0.1 eV had the right sign in 96% of pairs. Ten phonon energies were 37% too low, largely as they leave out the ions beyond the cell.", "light": "Missed. All 16 energies were too low, by 0.45 eV on average (17%; DD-r²SCAN's missed by 12% and HISS's by 11%) and by up to 1.3 in ZnO, though changes over 0.2 eV within a host all had the right sign. Ten widths in GaN were within 11% on average, but their order was unreliable.", "cross_sections": "Missed badly. 30 of 44 got a value. The 16 that release under three times their relaxation energy were off by a median factor of 10, and by up to 10⁵. The other 14 were off by a median factor of about 6,000, and by up to 10¹⁰ or more, nearly all too low, as were all 7 at attractive centres.", "barriers": "Missed. The cross-sections' own had a value for only 11, which missed by 0.02 eV on average, or as much as their size. Of the 16 classical barriers on the curves, 8 were under 0.1 eV, and the rest were 0.12 to 2.3 eV. So a high barrier or a small cross-section here doesn't show that the real capture is slow."}, "known_error": "A random sample, of 69 levels of 25 defects, was repeated in HSE06 in a cell about twice as large, at one k-point. In gaps over 2 eV the levels moved by 0.3% of the gap on average, the relaxation energies by 1.5% of their mean and the barriers by 5% of theirs. In narrower gaps those were 1.3%, 7% and 27%, the last mostly in a few cases. Cross-sections typically moved under twofold, but at worst by over 10⁵ (in Ge). By the later, fuller set of those repeats, about one in nine distances between the minima, and one in seven Huang–Rhys factors, moved by 10% or more. Searching 26 crossings in all coordinates changed their barriers by about 20% of their mean, and lowered 5 by over 0.1 eV. In a small cell, VASP's HSE06 repeated 172 sums of the two relaxation energies to 0.3% of their mean in the wider gaps, and to 0.5% in the narrower. In one more it ended in another electronic state, and was 55% higher. A barrier that rests on an extended curve is rough. Searching 47 defects again, with three times the random moves, found a state that was over 0.1 eV lower at 5 of their 154 stable charges (3%), all in oxides.", "definitions": "Q is the mass-weighted distance along the straight line from the higher charge's minimum (x = 0) to the lower's (x = 1). A charge's relaxation energy is its energy at the other's structure above its own minimum. Its phonon energy is from the cell's curvature along Q about that minimum, and its Huang–Rhys factor counts the phonons in its relaxation. A barrier on the curves is the least classical energy at which the two states meet, with the carrier at its band's edge. Tunnelling or a crossing off the line can make a real activation energy far lower, and a repulsive centre's field adds to it. Marcus's is (released − λ)²/4λ, for the mean relaxation energy λ, where the two are within twofold. A capture is inverted if it releases more than the final charge's relaxation energy. Light's energies are vertical ones, between the level and that band's edge. They're given where they lie in the gap and both charges keep the carrier on the defect, and don't show that it glows. A width is at half height, for a Gaussian. It takes one vibration along the line for all those in the cell, and so is narrower than they would give wherever soft and stiff ones both take part. A cross-section is for direct capture by many phonons alone, into one final structure, and is the coefficient over √(3kT/m), with the density-of-states mass. It leaves out capture through excited or hydrogen-like states, other vibrations, Auger capture and light, so a real one can be far larger. The carrier is taken to be in its band, though many oxides trap holes by themselves. A host's atom between the sites, with an empty site beside it, has sometimes just swung aside by about 1 Å, with its bonds whole. A small v is a vacancy.", "notes_with_values_in_HSE06_unless_they_name_another_method": ["Some of these results are doubtful; see the notes after them."], "band_gap_eV": {"HSE06": 1.35, "DD-r²SCAN": 1.35, "HISS": 1.72, "r²SCAN": 0.96}, "level_above_valence_band_eV": {"HSE06": 0.94, "DD-r²SCAN": 0.92, "HISS": 1.17, "r²SCAN": 0.71}, "distance_between_the_minima_u½Å": {"HSE06": 2.99, "DD-r²SCAN": 2.94, "HISS": 2.84, "r²SCAN": 2.98}, "longest_move_of_an_atom_Å": {"HSE06": 0.16, "DD-r²SCAN": 0.16, "HISS": 0.15, "r²SCAN": 0.16}, "part_of_each_relaxation_energy_from_ions_beyond_the_cell_eV": 0.01, "states": [{"charge": 1, "net_spin_μB": 1, "structure_in_HSE06": "One W lies between the sites, with 4 Ga at 2.57 to 2.74 Å and 6 As at 2.78 to 2.89 Å.", "relaxation_energy_eV": {"HSE06": 0.18, "DD-r²SCAN": 0.18, "HISS": 0.19, "r²SCAN": 0.17}, "phonon_energy_meV": {"HSE06": 12, "DD-r²SCAN": 12, "HISS": 13, "r²SCAN": 11}, "Huang_Rhys_factor": {"HSE06": 15.0, "DD-r²SCAN": 14.0, "HISS": 14.0, "r²SCAN": 14.0}}, {"charge": 0, "net_spin_μB": 0, "structure_in_HSE06": "One W lies between the sites, with 4 Ga at 2.56 to 2.57 Å and 6 As at 2.85 to 2.86 Å.", "relaxation_energy_eV": {"HSE06": 0.17, "DD-r²SCAN": 0.18, "HISS": 0.18, "r²SCAN": 0.17}, "phonon_energy_meV": {"HSE06": 13, "DD-r²SCAN": 14, "HISS": 15, "r²SCAN": 13}, "Huang_Rhys_factor": {"HSE06": 12.0, "DD-r²SCAN": 12.0, "HISS": 12.0, "r²SCAN": 12.0}}], "electron_capture": {"reaction": "W_i(+1) + e⁻ → W_i(0)", "centre": "attractive", "energy_released_eV": {"HSE06": 0.41, "DD-r²SCAN": 0.42, "HISS": 0.55, "r²SCAN": 0.25}, "barrier_on_the_curves_eV": {"HSE06": 0.17, "DD-r²SCAN": 0.14, "HISS": "not found, as the level stops moving", "r²SCAN": 0.01}, "Marcus's_barrier_eV": {"HSE06": 0.08, "DD-r²SCAN": 0.09, "HISS": 0.17, "r²SCAN": 0.01}, "emitted_light_eV": {"HSE06": 0.24, "DD-r²SCAN": 0.25, "HISS": 0.37, "r²SCAN": 0.09}, "its_width_at_0_K_eV": {"HSE06": 0.11, "DD-r²SCAN": 0.11, "HISS": 0.11}, "absorbed_light_that_frees_the_carrier_eV": {"HSE06": 0.59, "DD-r²SCAN": 0.6, "HISS": 0.74, "r²SCAN": 0.42}, "doubts_on_the_cross_section": "An attractive centre often captures much faster through its hydrogen-like states.", "direct_multiphonon_cross_section_at_300_K_cm²": {"HSE06": 2e-16, "DD-r²SCAN": 3.4e-16}, "its_range_among_the_hybrids_in_decades": 0.2, "in_HSE06": {"coupling_eV_per_u½Å": 0.019, "coupling_taken_at": "W_i(+1)", "Sommerfeld_factor_at_300_K": 3.2, "coefficient_at_300_K_cm³_per_s": 9.5e-09, "cross_section_cm²": {"150 K": 3e-17, "450 K": 5.5e-16}, "its_activation_energy_near_300_K_eV": 0.07}}, "hole_capture": {"reaction": "W_i(0) + h⁺ → W_i(+1)", "centre": "neutral", "energy_released_eV": {"HSE06": 0.94, "DD-r²SCAN": 0.92, "HISS": 1.17, "r²SCAN": 0.71}, "barrier_rests_on_an_extended_curve_in": "HSE06, DD-r²SCAN, HISS and r²SCAN", "barrier_on_the_curves_eV": {"HSE06": 1.19, "DD-r²SCAN": 1.13, "HISS": 1.85, "r²SCAN": 0.61}, "Marcus's_barrier_eV": {"HSE06": 0.84, "DD-r²SCAN": 0.79, "HISS": 1.29, "r²SCAN": 0.44}, "emitted_light_eV": {"HSE06": 0.76, "DD-r²SCAN": 0.75, "HISS": 0.98, "r²SCAN": 0.54}, "its_width_at_0_K_eV": {"HSE06": 0.12, "DD-r²SCAN": 0.12, "HISS": 0.13, "r²SCAN": 0.11}, "absorbed_light_that_frees_the_carrier_eV": {"HSE06": 1.11, "DD-r²SCAN": 1.1, "HISS": 1.35, "r²SCAN": 0.87}, "doubts_on_the_cross_section": "In HSE06 the capture releases over three times its relaxation energy, where one vibration gives far too little, and other routes usually take over.", "direct_multiphonon_cross_section_at_300_K_cm²": {"HSE06": "under 1e-24", "DD-r²SCAN": "under 1e-24", "HISS": "under 1e-24", "r²SCAN": 5.7e-23}, "in_HSE06": {"coupling_eV_per_u½Å": 0.0017, "coupling_taken_at": "W_i(+1)", "Sommerfeld_factor_at_300_K": 1.0}}, "agreement_between_methods": {"the_level_lies": {"in the gap's upper half": "HSE06, DD-r²SCAN, HISS and r²SCAN"}, "the_lower_barrier_on_the_curves_is": {"the electron's": "HSE06, DD-r²SCAN and r²SCAN"}, "the_electron's_capture_is": {"inverted": "HSE06, DD-r²SCAN, HISS and r²SCAN"}, "the_hole's_capture_is": {"inverted": "HSE06, DD-r²SCAN, HISS and r²SCAN"}, "range_of_λ_among_the_hybrids_as_percent_of_its_mean": 7}, "atoms_in_HSE06": {"orbital_that_takes_the_carrier": "By Löwdin's projections at x = 0.5 and one k-point, which can make like atoms differ, it has 59% on W1 (mostly d), 7% on As1 (mostly p), 7% on As2 (mostly p) and 6% on As3 (mostly p), and 3% on the half of the atoms that is furthest from the defect.", "bonds_and_near_distances_that_change_most_Å_from_+1_to_0": ["Ga4–W1 2.738 → 2.570", "Ga3–As2 2.586 → 2.505", "As1–Ga2 2.585 → 2.505", "Ga1–As3 2.585 → 2.505", "As1–W1 2.777 → 2.855", "As2–W1 2.777 → 2.855"], "columns": "atom | place at x = 0, in Å from the defect's middle | move to x = 1, in Å | moments at x = 0 and 1, in μB | Bader charges likewise", "nearest_atoms": ["W1 | 0.00 0.00 0.00 | -0.01 0.00 0.00 | 0.68 0.00 | 0.46 0.30", "Ga1 | -1.43 1.51 -1.51 | -0.05 -0.04 0.04 | 0.01 0.00 | 0.73 0.74", "Ga2 | 1.52 -1.44 -1.51 | -0.04 -0.06 0.04 | 0.01 0.00 | 0.73 0.74", "Ga3 | 1.52 1.52 1.43 | -0.04 -0.04 0.06 | 0.01 0.00 | 0.73 0.74", "Ga4 | -1.58 -1.58 1.58 | 0.09 0.09 -0.09 | 0.02 0.00 | 0.77 0.74", "As1 | -0.04 -2.78 0.04 | 0.04 -0.08 -0.04 | 0.05 0.00 | -0.84 -0.86", "As2 | -0.04 -0.04 2.78 | 0.04 0.04 0.08 | 0.05 0.00 | -0.84 -0.86", "As3 | -2.78 -0.05 0.05 | -0.08 0.04 -0.04 | 0.05 0.00 | -0.84 -0.85", "As4 | 0.00 -0.01 -2.89 | 0.00 0.00 0.04 | 0.00 0.00 | -0.85 -0.85", "As5 | 0.00 2.89 0.01 | 0.00 -0.04 0.00 | 0.00 0.00 | -0.85 -0.85", "As6 | 2.89 -0.01 0.01 | -0.04 0.00 0.00 | 0.00 0.00 | -0.85 -0.86", "As7 | -2.95 -2.95 2.95 | 0.07 0.07 -0.07 | 0.03 0.00 | -0.76 -0.78"]}, "curves_in_HSE06": {"columns": "x | Q in u½Å | the cell's energy in eV above its own minimum, of W_i(+1) | of W_i(0). Brackets mark a point that the curve leaves out, as one charge's electrons are changing their state there or before it, and a dash one that wasn't obtained.", "points": ["-4.42 | -13.20 | 2.646 | –", "-3.36 | -10.04 | 1.444 | (1.586)", "-2.17 | -6.48 | 0.588 | 0.917", "-0.96 | -2.87 | 0.121 | 0.461", "0.00 | 0.00 | 0.000 | 0.154", "0.25 | 0.75 | 0.009 | 0.092", "0.50 | 1.49 | 0.039 | 0.043", "0.75 | 2.24 | 0.090 | 0.012", "1.00 | 2.99 | 0.165 | 0.000", "1.89 | 5.63 | (0.411) | 0.183", "2.56 | 7.64 | – | 0.646", "3.19 | 9.53 | – | 1.441", "3.80 | 11.35 | – | 2.646"]}, "host_crystal": {"primitive_cell_Å": ["2.8340 -2.8341 0.0000", "-2.8340 0.0000 -2.8340", "2.8340 2.8341 0.0000"], "supercell_matrix": [[3, 6, 3], [3, 0, 3], [3, 0, -3]], "nearest_image_Å": 17, "means_over_directions_in_r²SCAN": {"optical_permittivity": 11.67, "static_permittivity": 13.6, "mean_longitudinal_optical_phonon_meV": 36}, "masses_of_one_band_and_valley_in_HSE06": {"electron": {"density_of_states": 0.061, "harmonic_mean": 0.061}, "hole": {"density_of_states": 0.58, "harmonic_mean": 0.13}}}, "notes_on_the_results": {"notes_with_values_in_HSE06_unless_they_name_another_method": ["In HISS the level stops moving along the line before it reaches the conduction band. An excited state, which an extended curve may follow, or other motions could still take it there, so this doesn't show that electrons are captured slowly.", "In this host bonds that should be equal can come out slightly unequal. "]}, "run_times": ["HSE06 relaxation and search for lower electronic states in our DFT code, 3 runs (217 atoms): 40 to 55 s each on one H100.", "HSE06 in our DFT code: both charges' relaxations, the points of both curves, and the searches for lower electronic states (217 atoms): 399 s on one H100.", "HSE06 relaxation of the perfect supercell, and band edges in the primitive cell, in our DFT code (216 atoms): 11 s on one H200.", "HSE06 electron–phonon couplings with the band edges in our DFT code (217 atoms): 248 s on one H100.", "DD-r²SCAN in our DFT code: both charges' relaxations, the points of both curves, and the searches for lower electronic states (217 atoms): 525 s on one H100.", "DD-r²SCAN relaxation of the perfect supercell, and band edges in the primitive cell, in our DFT code (216 atoms): 17 s on one H100.", "HISS in our DFT code: both charges' relaxations, the points of both curves, and the searches for lower electronic states (217 atoms): 454 s on one H100.", "HISS relaxation of the perfect supercell, and band edges in the primitive cell, in our DFT code (216 atoms): 22 s on one H200.", "r²SCAN in our DFT code: both charges' relaxations, the points of both curves, and the searches for lower electronic states (217 atoms): 3,300 s on 32 vCPUs (Intel Xeon 6975P-C).", "r²SCAN relaxation of the perfect supercell, and band edges in the primitive cell, in our DFT code (216 atoms): 34 s on 32 vCPUs (AMD EPYC)."]}